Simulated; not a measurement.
{"formula": "PdSe2", "space_group": "Pbca", "property": "the electronic and static permittivities, Born charges and optical vibrations at Γ", "method": {"name": "the dielectric response, starting from the crystal as relaxed in r²SCAN", "program": "our DFT code", "run_in": "r²SCAN", "as_run": ["Our DFT code calculated the response to a field and the vibrations at Γ by perturbation theory in r²SCAN, for the relaxed crystal. The k-mesh may be coarse for the vibrations. It wasn't refined further, since a small error in their forces would change the static permittivity by under 4%."], "by_quantity": ["birefringence: r²SCAN, of the electrons alone, at long wavelengths; in size", "refractive index: r²SCAN, of the electrons alone, at long wavelengths"], "in_general": "Perturbation theory gives the electronic permittivity and, except in most magnets, the Born charges. Where it can't take the ground state's functional, another stands in. Harmonic vibrations give the ions' part. Against measurements, r²SCAN's electronic permittivity was typically 5% off (HSE06's 2%), at worst 31% high or 66% low, and the top frequency 3%. Across 120 crystals, r²SCAN's static permittivity was typically 4% off below 20, and 21% above. Our DFT code gives the electrons' response and force constants. A repeat uses VASP. Our own scripts take slopes where runs give only forces or Berry phases, impose symmetry and sum rules, find the modes, and apply Gonze and Lee's formulas.", "caveats": ["In our tests r²SCAN's ε∞ was 7% above measurement in GaAs, but 29% in Cu₂O, whose band edge has d states."]}, "notes": ["Our DFT code calculated the response to a field and the vibrations at Γ by perturbation theory in r²SCAN, for the relaxed crystal. The k-mesh may be coarse for the vibrations. It wasn't refined further, since a small error in their forces would change the static permittivity by under 4%."], "caution": "Some of these results are doubtful; see the notes after them.", "values": {"electronic_permittivity": 12.9, "static_permittivity": 13.7, "refractive_index": 3.591, "birefringence": 1.299, "lowest_optical_vibration_at_Γ_in_cm⁻¹": 18, "highest_vibration_at_Γ_without_the_longitudinal_shift_in_cm⁻¹": 266, "highest_vibration_at_Γ_with_the_longitudinal_shift_in_cm⁻¹": 266}, "structure": {"cell": {"a": 5.763, "b": 5.905, "c": 8.143}, "sites": [["Pd", "4a", 0, 0, 0], ["Se", "8c", 0.1113, 0.119, 0.4111]], "relaxed_in": "r²SCAN", "starting_structure": "a measured one from the Crystallography Open Database"}, "notes_on_the_results": {"notes": ["Electronic permittivity ε∞, with the ions held: 15.74 along a, 15.79 along b and 7.16 along c, with a mean of 12.90. Well below the gap and above the vibrations, the mean gives a refractive index of 3.591, and the birefringence is 1.299. Light that passes straight through the layers has indices of 3.967 and 3.974, which differ by 0.006. In r²SCAN, whose gaps are usually too narrow, the least direct gap is only 0.92 eV, so the index and the figures that follow from it may be too large. In our tests r²SCAN's ε∞ was 7% above measurement in GaAs, but 29% in Cu₂O, whose band edge has d states.", "Born charges in e, as means over directions: Pd −0.64 (principal values −1.10, −0.95 and +0.12), Se +0.32 (principal values −0.34, +0.02 and +1.28).", "Static permittivity, with the ions free and the cell held: 16.8 along a, 17.0 along b and 7.19 along c, with a mean of 13.7. For a field straight across the layers it is 7.19. Of the 0.77 that the ions add to the mean, 0.29 comes from the vibration at 121 cm⁻¹ (kinetic energy 56% Se and 44% Pd), 0.20 from that at 136 cm⁻¹ (53% Se and 47% Pd) and 0.10 from that at 99 cm⁻¹ (97% Se). The polar vibrations' mean frequency, weighted by what each adds and taken over inverse squares, is 129 cm⁻¹. That leaves out those under 99 cm⁻¹, which together add only 0.01.", "Optical vibrations at Γ, without the longitudinal shift, run from 18 to 266 cm⁻¹, and number 33. The lowest one's kinetic energy is 58% Se and 42% Pd, and the highest one's 100% Se. With the field that a long polar wave brings, the polar vibrations reach 250 cm⁻¹ at most, so the highest frequency is still the 266 of one that isn't polar.", "The lowest frequency is too near zero to tell whether the crystal would distort, since for such a vibration a real one under 20 cm⁻¹ can't be told from an imaginary one."], "on_the_method": {"caveats": ["In r²SCAN, whose gaps are usually too narrow, the least direct gap is only 0.92 eV, so the index and the figures that follow from it may be too large.", "The lowest frequency is too near zero to tell whether the crystal would distort, since for such a vibration a real one under 20 cm⁻¹ can't be told from an imaginary one."]}}, "run_times": {"this_calculation": ["Our DFT code, r²SCAN DFPT Γ-point phonons, permittivity and Born charges with their ground state (12 atoms, 90 k-points, further k-points of its own for the field's response): 62 s on 16 vCPUs (AMD EPYC)."]}}